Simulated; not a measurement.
{"formula": "TiPdAg", "space_group": "P4/nmm", "property": "Bader charges", "method": {"name": "r²SCAN, with Bader's analysis of the density", "program": "our DFT code", "known_error": "In our tests on over 100 crystals, our DFT code's and VASP's mean charges of an element differed by 0.01 e in the median, and by about 0.3 e at most, in perchlorates, where our DFT code's match a calculation with all the electrons."}, "notes": ["A Bader charge is not an oxidation state: in a salt it's usually smaller, and in an alloy it also counts how the atoms share the space.", "Our own script averages the atoms' charges, and gives any maximum of the density on a bond between two like atoms of a non-metal or metalloid to those atoms.", "Electrons between the atoms, as in an electride, count as an atom's unless the density has a maximum there."], "values": {"mean_charges_e": {"Ti": 0.94, "Pd": -0.92, "Ag": -0.01}, "mean_basin_volumes_Å3": {"Ti": 12.2, "Pd": 19.3, "Ag": 17.2}}, "structure": {"origin_choice": 2, "cell": {"a": 3.152, "c": 9.814}, "sites": [["Ti", "2c", 0.25, 0.25, 0.0894], ["Pd", "2c", 0.25, 0.25, 0.7695], ["Ag", "2c", 0.25, 0.25, 0.4124]], "relaxed_in": "r²SCAN", "starting_structure": "a calculated one from the Alexandria database"}, "ground_state": {"method": "r²SCAN", "program": "our DFT code", "energy_above_hull_meV_per_atom": 24, "magnetic_order": "none"}, "run_times": {"this_property": ["Our DFT code, r²SCAN single point with Bader charges (6 atoms, 968 k-points): 18 s on 4 vCPUs (AMD EPYC)."]}}